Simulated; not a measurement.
{"kind": "the pinning of a ferroelectric domain wall by a point defect", "material": "AlN", "phase": "wurtzite (P6₃mc), whose non-polar parent has flat hexagonal layers. That phase is assumed, and needn't be the stable one, nor switch in practice", "condition": "on its own relaxed lattice", "wall": "180° wall on (10-10), the zigzag inversion boundary IDB*", "defect": "a vacancy of Al paired with O in place of N, with a charge of −2", "site": "at (0.333, 0.667, 0) and (0.333, 0.667, −0.5) of the non-polar parent's cell", "method": "Plane-wave PAW DFT at 0 K, with no applied field and no zero-point energy, in our DFT code, whose builds are named with the runs below. The main method is r²SCAN+rVV10, on whose forces the structures were relaxed. The periodic cell has 216 sites and two walls, and is 24 Å long. Its vectors are held at the clean cell's, midway through a step. The defect repeats every 9.3 Å along the wall, one to 93 Å², and every energy is for that area. A uniform background balances its charge, with no correction. Its images make a charged sheet, whose field can attract a wall that is more polarisable than a domain. One wall was put at 4 places, 2.7 Å apart. At each, the defect began on its own site, wherever the switching had carried that, and its diffusion wasn't searched. Deep in a domain the defect lies 7.2 Å or more from either wall. Each time DFT relaxed it, the learned potential PET-MAD then relaxed 11 shaken copies, and DFT tried the lowest other forms that it found, and those from the wall's other places, if any. A wall's stated distance leaves out any slide or lean of under a fifth of a step. At its lowest place, the host's moves and any empty site count from a clean cell whose wall lies only about there, which can shift them by 0.1 Å or more. A climbing elastic band joins each place to the next. It began on the clean wall's path, and on another too where PET-MAD found a lower one from other orders of the moving rows. The wall was held flat, so that all the rows of atoms in one plane reverse together, and PET-MAD proposed the band's steps. A wall that moves row by row meets lower barriers. The values in r²SCAN, PBEsol, LDA and HSE06 are single points on the main method's structures, stretched to each one's own lattice, which tend to agree better than separate relaxations would. Our DFT code's energies are on a shifted 2×2×1 k-mesh, at a cutoff of 540 eV (510 in HSE06). Its search for lower electronic states was on for each of those points, which were closed shells, without spin.", "numerical_checks": "For 55 cases in AlN, GaN and ZnO, a cell of 1.5 or 2 times the area, with longer columns, changed 54 bindings by 0.012 eV on average (7% of their mean size, and 0.15 eV at most, though some under 0.04 eV rose by half or more), and one by 0.22 eV, or 46% (GaN's N vacancy with a charge of +3, which took another form in the wider cell). But the barrier through the defect, less the clean wall's, fell in 46 of the 47 that have one, on average by about 100% of its mean size, and in nine enough to change its sign. For three defects in PbTiO₃, at 2.25 times the area, those two changes were 27% and 87%. For six at HfO₂'s Pbca wall, at twice the area, they were 7% and 104%, and for a charged vacancy the second changed sign. At another of HfO₂'s (010) walls three bindings fell by 8 to 38%, most for a charged vacancy that had held the wall partway through a step. So barriers, and such bindings, hold only for the cell that is named. Other walls of fluorites, and the niobates, hadn't been compared so. In 16 cases VASP's bindings on the same structures differed by 4% on average. Three times as many shaken copies changed none of 15 defects in AlN, HfO₂ and PbTiO₃ by over 1 meV, but shakes can miss a lower form altogether. Only fluorites can have had such starts, and the method says if they did. ", "series": ["The 180° wall on (10-10), the zigzag inversion boundary IDB*, in AlN, on its own relaxed lattice, with a defect at (0.333, 0.667, 0) and (0.333, 0.667, −0.5) of the non-polar parent's cell, in a supercell of 216 sites, changing the defect"], "lab_check": "No measured barrier or binding energy was found, nor any directly measured wall energy, so those are unchecked. The main method met five of six marks on walls' structure and gap, which were set beforehand. At GaN's (10-10) wall one domain's Ga layers lie 7.5 pm along c from the other's N layers, against a measured 8 ± 1 (7% less), and the wall expands by 4.7 pm, against 0 ± 4, which is the miss (1.7% of the planes' spacing; Labat et al., doi:10.1021/acsnano.5b03857). That plane is lower than (11-20), as is seen. The gap there is unchanged within 0.4%, where luminescence suggests a fall of 0.55% (arXiv:1607.04036). That met its mark only barely, so small changes of a gap shouldn't be trusted. In GaN with 31% Sc, the steps between facing columns are 2% larger for the metals, and 15% smaller for N, than those imaged in a film that its authors modelled at that share (arXiv:2312.08645).", "frame": "The wall lies in the xy plane, with the domain A above it and B below, and a step moves it upwards, so that B grows. From the non-polar parent, A's cations are shifted against its anions towards +x, and B's towards −x, and at a 90° wall both towards +z as well. A row is a line of atoms along x.", "meanings": "The binding energy is how far the lowest of the wall's places lies below the defect deep in the domain that it prefers. It's about zero or negative for a defect that repels the wall. The highest climb is the largest rise from any place to a later one as the wall passes, where steps beyond those calculated are taken to have the clean barrier.", "binding_energy_eV": {"r²SCAN+rVV10": 0.14, "r²SCAN": 0.139, "PBEsol": 0.132, "LDA": 0.136, "HSE06": 0.139}, "energy_deep_in_B_less_that_deep_in_A_eV": {"r²SCAN+rVV10": -0.875, "r²SCAN": -0.847, "PBEsol": -0.831, "LDA": -0.86, "HSE06": -0.848}, "clean_wall's_barrier_eV": {"r²SCAN+rVV10": 3.109, "r²SCAN": 3.11, "PBEsol": 2.868, "LDA": 2.976, "HSE06": 3.071}, "barrier_of_the_step_through_the_defect_upwards_and_downwards_eV": {"r²SCAN+rVV10": [2.269, 1.81], "r²SCAN": [2.285, 1.815], "PBEsol": [2.075, 1.66], "LDA": [2.142, 1.719], "HSE06": [2.242, 1.781]}, "highest_climb_to_pass_the_defect_upwards_and_downwards_eV": {"r²SCAN+rVV10": [3.44, 4.305], "r²SCAN": [3.454, 4.285], "PBEsol": [3.146, 3.983], "LDA": [3.264, 4.132], "HSE06": [3.387, 4.23]}, "agreement": "The methods agree on the sign of the defect's binding energy to the wall, and span 6% of the largest value. The methods agree on the sign of the barrier of the step through the defect, as the mean of its two directions, less the clean wall's, and span 7% of the largest value. The methods agree on the sign of the highest climb to pass the defect, in the harder direction, less the clean wall's barrier, and span 7% of the largest value.", "as_the_wall_passes": {"states": ["defect deep in A", "wall 3.6 Å below the pair's middle", "top of band 1", "wall 0.9 Å below the pair's middle", "top of band 2", "wall 1.8 Å above the pair's middle", "top of band 3", "wall 4.5 Å above the pair's middle", "defect deep in B"], "energies_eV": {"r²SCAN+rVV10": [0.0, -0.151, 3.289, -1.015, 1.254, -0.556, 2.209, -0.818, -0.875], "r²SCAN": [0.0, -0.154, 3.3, -0.985, 1.3, -0.515, 2.24, -0.789, -0.847], "PBEsol": [0.0, -0.126, 3.02, -0.963, 1.112, -0.547, 2.018, -0.779, -0.831], "LDA": [0.0, -0.129, 3.136, -0.996, 1.146, -0.573, 2.093, -0.807, -0.86], "HSE06": [0.0, -0.145, 3.242, -0.988, 1.255, -0.527, 2.202, -0.793, -0.848]}}, "in_r²SCAN+rVV10": {"clean_wall_energy_mJ_per_m2": 257, "single_domain": {"lattice_Å": {"a": 3.104, "c": 4.973}, "change_of_polarisation_as_the_wall_passes_by_Berry_phases_µC_per_cm2": 269.7}, "deep_in_A": {"a vacancy of Al": {"distances_of_the_nearest_counter_ions_from_the_empty_site_Å": [2.06, 2.06, 2.11, 2.35, 2.97]}, "O in place of N": {"distances_to_the_nearest_counter_ions_Å": [1.87, 1.87, 1.87, 2.64, 3.61], "Bader_charge": -1.77}, "from_the_first_part_to_the_second_Å": [-2.97, 0.0, -0.01], "furthest_move_of_a_host_atom": "Al, by 0.63 Å"}, "deep_in_B": {"a vacancy of Al": {"distances_of_the_nearest_counter_ions_from_the_empty_site_Å": [2.05, 2.05, 2.1, 2.13, 3.11]}, "O in place of N": {"distances_to_the_nearest_counter_ions_Å": [1.81, 1.82, 1.82, 2.82, 3.59], "Bader_charge": -1.76}, "from_the_first_part_to_the_second_Å": [-2.13, 0.0, 0.0], "furthest_move_of_a_host_atom": "N, by 0.21 Å"}, "at_the_lowest_of_the_wall's_places": {"a vacancy of Al": {"distances_of_the_nearest_counter_ions_from_the_empty_site_Å": [2.01, 2.01, 2.05, 2.4, 2.91]}, "O in place of N": {"distances_to_the_nearest_counter_ions_Å": [1.82, 1.85, 1.85, 2.72, 3.58], "Bader_charge": -1.77}, "from_the_first_part_to_the_second_Å": [-2.91, 0.0, -0.01], "furthest_move_of_a_host_atom": "Al, by 0.65 Å"}}, "from_the_last_filled_level_to_the_first_empty_one_on_the_k-mesh_deep_in_A_deep_in_B_and_at_the_lowest_place_eV": {"about": "The charged sheet bends the bands across this cell, which can narrow these by 1 eV or more, and in a squat cell its images can widen them. So they're neither the crystal's gap nor a lone defect's level.", "r²SCAN+rVV10": [3.39, 3.31, 3.47], "HSE06": [4.16, 4.07, 4.24], "with_the_walls_and_no_defect": {"r²SCAN+rVV10": 5.5, "HSE06": 6.26}}, "structure_in_r²SCAN+rVV10": {"about": "The atoms within 3.9 Å of the first-named part of the defect at the lowest of the wall's places, in Å from it.", "atoms": ["N -0.584 -1.676 0.949", "N -0.584 1.677 0.949", "N -0.089 0.000 -2.043", "N 2.401 0.001 -0.109", "Al 1.695 0.000 -1.813", "O -2.906 0.001 -0.013", "Al -2.368 -1.549 0.847", "Al -2.368 1.551 0.847", "Al 2.430 -1.573 0.859", "Al 2.430 1.574 0.859", "Al 0.004 -1.546 2.629", "Al 0.004 1.547 2.629", "Al -0.011 -3.073 0.001", "Al -0.011 3.074 0.001", "Al -0.677 1.532 -2.727", "Al -0.677 -1.532 -2.728", "Al -3.136 0.000 -1.821", "N -0.573 0.001 3.581", "N 1.911 -1.550 2.677", "N 1.911 1.551 2.677", "N -0.104 -3.110 -1.902", "N -0.104 3.110 -1.902", "N 1.923 -3.118 -0.026", "N 1.923 3.119 -0.026"]}, "notes_on_the_results": {"doubts": ["Deep in A the defect shifted 1 of the rows beside it by over a third of a reversal."]}, "run_times": ["r²SCAN+rVV10 relaxation of the unit cell in our DFT code, with starts or steps proposed by the learned potential PET-MAD, and its Berry phases (4 atoms): 26 s on 8 vCPUs (AMD EPYC).", "r²SCAN+rVV10 relaxations and elastic bands of a clean wall in our DFT code, with starts or steps proposed by the learned potential PET-MAD (36 atoms): 259 s on 8 vCPUs (AMD EPYC).", "r²SCAN+rVV10 single points in our DFT code, with a search for lower electronic states, 2 runs (36 to 216 atoms): 39 to 346 s each on 8 vCPUs (AMD EPYC).", "r²SCAN+rVV10 relaxations and elastic bands of the clean wall in the defect's cell, in our DFT code, with starts or steps proposed by the learned potential PET-MAD (216 atoms): 1,138 s on 16 vCPUs (AMD EPYC).", "r²SCAN+rVV10 relaxations of the defect with the wall at one place, in our DFT code, with starts or steps proposed by the learned potential PET-MAD, 6 runs (215 atoms): 162 to 343 s each on 16 vCPUs (AMD EPYC, Intel Xeon).", "r²SCAN+rVV10 relaxations in our DFT code, where the defect's forms at the wall's places differed, from each other's: 9 s on 16 vCPUs (AMD EPYC).", "r²SCAN+rVV10 elastic bands of one step of the wall, in our DFT code, with starts or steps proposed by the learned potential PET-MAD, 3 runs (215 atoms): 1,203 to 1,843 s each on 16 vCPUs (AMD EPYC, Intel Xeon).", "r²SCAN relaxation of the unit cell in our DFT code, with starts or steps proposed by the learned potential PET-MAD, and its Berry phases (4 atoms): 22 s on 8 vCPUs (AMD EPYC).", "r²SCAN single points in our DFT code, with a search for lower electronic states (216 atoms): 166 s on 8 vCPUs (AMD EPYC).", "PBEsol relaxation of the unit cell in our DFT code, with starts or steps proposed by the learned potential PET-MAD, and its Berry phases (4 atoms): 20 s on 8 vCPUs (AMD EPYC).", "PBEsol single points in our DFT code, with a search for lower electronic states (216 atoms): 149 s on 8 vCPUs (AMD EPYC).", "LDA relaxation of the unit cell in our DFT code, with starts or steps proposed by the learned potential PET-MAD, and its Berry phases (4 atoms): 17 s on 8 vCPUs (AMD EPYC).", "LDA single points in our DFT code, with a search for lower electronic states (216 atoms): 111 s on 8 vCPUs (AMD EPYC).", "HSE06 relaxation of the unit cell in our DFT code, with starts or steps proposed by the learned potential PET-MAD (4 atoms): 19 s on 8 vCPUs (AMD EPYC).", "HSE06 single points in our DFT code, with a search for lower electronic states, 2 runs (215 to 216 atoms): 57 to 92 s each on one H200.", "r²SCAN+rVV10 single points in our DFT code, with a search for lower electronic states (215 atoms): 419 s on 16 vCPUs (AMD EPYC).", "r²SCAN single points in our DFT code, with a search for lower electronic states (215 atoms): 350 s on 16 vCPUs (AMD EPYC).", "PBEsol single points in our DFT code, with a search for lower electronic states (215 atoms): 266 s on 16 vCPUs (AMD EPYC).", "LDA single points in our DFT code, with a search for lower electronic states (215 atoms): 139 s on 16 vCPUs (AMD EPYC)."]}